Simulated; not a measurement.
{"formula": "SrBiCoRuO6", "space_group": "Pc", "property": "Bader charges", "method": {"name": "r²SCAN+U (U = 2.3 eV on Co), with Bader's analysis of the density", "program": "our DFT code", "known_error": "In our tests on over 100 crystals, our DFT code's and VASP's mean charges of an element differed by 0.01 e in the median, and by about 0.3 e at most, in perchlorates, where our DFT code's match a calculation with all the electrons."}, "notes": ["Sites are numbered by element in the order of the structure's list, and are given only where an element's atoms differ by 0.05 e or more.", "A Bader charge is not an oxidation state: in a salt it's usually smaller, and in an alloy it also counts how the atoms share the space.", "Our own script averages the atoms' charges, and gives any maximum of the density on a bond between two like atoms of a non-metal or metalloid to those atoms.", "The values leave out spin–orbit coupling.", "The remaining notes are on the crystal's structure and ground state.", "The magnetic orders were compared without spin–orbit coupling, which is strong on Ru, and can change which is lowest.", "r²SCAN+U can choose the wrong magnetic order, or give one to a crystal that really has none."], "caution": "The crystal's structure or ground state is in some doubt; see the notes after the results.", "structure": {"cell": {"a": 5.672, "b": 5.564, "c": 9.691, "beta": 125.78}, "sites": [["Sr", "2a", 0, 0.2363, 0], ["Bi", "2a", 0.484, 0.2022, 0.4968], ["Co", "2a", 0.7478, 0.2644, 0.2493], ["Ru", "2a", 0.2445, 0.2584, 0.7467], ["O", "2a", 0.0314, 0.4689, 0.7906], ["O", "2a", 0.074, 0.0316, 0.2872], ["O", "2a", 0.4375, 0.4849, 0.2229], ["O", "2a", 0.4717, 0.0332, 0.7007], ["O", "2a", 0.559, 0.1964, 0.9913], ["O", "2a", 0.9258, 0.2382, 0.5075]], "relaxed_in": "r²SCAN+U (U = 2.3 eV on Co)", "starting_structure": "a calculated one from the Materials Project"}, "values": {"mean_charges_e": {"Sr": 1.64, "Bi": 1.93, "Co": 1.45, "Ru": 2.05, "O": -1.18}, "charges_of_unlike_sites_e": {"O1": -1.14, "O2": -1.22, "O3": -1.14, "O4": -1.22, "O5": -1.19, "O6": -1.16}, "mean_basin_volumes_Å3": {"Sr": 15.6, "Bi": 17.7, "Co": 8.8, "Ru": 9.8, "O": 12.0}}, "ground_state": {"method": "r²SCAN+U", "program": "our DFT code", "energy_above_hull_meV_per_atom": 10, "magnetic_order": "antiferromagnetic"}, "notes_on_the_results": {"notes": ["The remaining notes are on the crystal's structure and ground state.", "The crystal's relaxation moved far from the starting structure.", "The crystal has moments on Ru, which has no U, and in our tests on such compounds the gap in r²SCAN+U was typically a third of HSE06's."]}, "run_times": {"this_property": ["Our DFT code, r²SCAN+U single point with Bader charges (20 atoms, 160 k-points, spin-polarised): 2.1 min on 16 vCPUs (AMD EPYC)."]}}